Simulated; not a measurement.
{"formula": "ScPt9Sb2", "space_group": "P4/mmm", "property": "optical response and colour of a metal", "method": {"name": "r²SCAN", "program": "dft", "known_error": "In our tests on 21 metals, its reflectance near 633 nm missed the measured one by 4 percentage points in the median, but by 19 to 28 in copper, TiN and AuAl₂, and in an earlier test by 38 in VN."}, "notes": ["The spectrum is that of independent particles, without local fields or spin–orbit coupling. The free electrons' damping isn't calculated, but taken as 0.1 eV. The transitions between bands are smeared by 0.1 eV, and their lifetimes, which would smooth peaks and dips, are left out.", "A reflectance is a flat surface's at normal incidence, and the colour is that of its mirror reflection in daylight. They and ε are means over polarisations. The film is free-standing and has that mean ε, and the sunlight is AM1.5G. The sphere is far smaller than the wavelength, and a value for a range is a mean over photon energy.", "The lowest plasmon is taken as the first energy at which ε₁ rises through zero with an ε₂ under 2, or under 5 if that zero is sharp. The strongest peak of energy loss can lie far higher. Over 8 eV ε₁ often grazes zero, so the plasmon can be many eV wide, and another zero could have counted. Its energy hasn't been tested against measurement."], "values": {"unscreened_plasma_energy_of_free_electrons_eV": 2.29, "least_unscreened_plasma_energy_over_polarisations_eV": 1.8, "polarisation_of_plasmon_and_onset": "across c", "lowest_plasmon_eV": 22.89, "interband_onset_eV": null, "reflectance_percent": {"450 nm": 58, "550 nm": 59, "633 nm": 55, "650 nm": 56}, "permittivity_at_633_nm": {"ε1": 15, "ε2": 29}, "interband_ε2": {"0.5 eV": 26, "0.75 eV": 33, "1 eV": 24, "1.25 eV": 26, "1.5 eV": 23, "2 eV": 29, "3 eV": 23, "5 eV": 9.3}, "colour_CIELAB": {"L*": 81, "a*": -3, "b*": -1, "C*": 3}, "sunlight_absorbed_by_an_opaque_piece_percent": 44, "daylight_through_a_10_nm_film_percent": 12, "width_of_hyperbolic_range_eV": 0.0, "absorption_of_a_small_sphere_in_water_um2_per_um3": {"400 to 700 nm": 8.3, "700 to 1350 nm": 2.8}, "mean_interband_ε2_from_800_to_2500_nm": 26}, "structure": {"cell": {"a": 4.019, "c": 12.142}, "sites": [["Sc", "1a", 0, 0, 0], ["Pt", "1c", 0.5, 0.5, 0], ["Pt", "2e", 0, 0.5, 0.5], ["Pt", "2h", 0.5, 0.5, 0.3347], ["Pt", "4i", 0, 0.5, 0.163], ["Sb", "2g", 0, 0, 0.3275]], "relaxed_in": "r²SCAN", "starting_structure": "a calculated one from the Alexandria database"}, "ground_state": {"method": "r²SCAN", "program": "dft", "energy_above_hull_meV_per_atom": 93, "magnetic_order": "none"}, "notes_on_the_results": {"notes": ["The free electrons' plasma energy is 2.29 eV (2.5 across c and 1.8 along c). The plasmon is given for light polarised across c, where the crystal conducts best. That polarisation's ε₁ first rises through zero at 0.39 eV, but with an ε₂ of 34 that is too damped to count as a plasmon. The lowest zero that is sharp, or has little loss, is the plasmon at 22.89 eV.", "Up to 8 eV, the mean ε₂ of the transitions between bands has a local peak of 37 at 2.3 eV. For light polarised across c, the ε₂ of the transitions between bands is already over 1 at 0.3 eV, the lowest energy that is looked at, so no onset is given. A clear window, in which it stays under 1 just above the plasmon, is looked for only where the plasmon lies under 5 eV.", "At 633 nm, depending on the polarisation, it reflects 54% across c and 57% along c, a contrast of 2 points by the unrounded values.", "The absorption of a small sphere of it in water has no strong, clear peak between 0.5 and 5 eV, but rises to 55 μm² per μm³ by 5 eV. The sphere's plasmon needs ε₁ near −3.5 and a small ε₂.", "From 5.63 eV to 5.86 eV, ε₁ is negative for one polarisation and positive for another, and that is the widest of several such stretches. But to count as hyperbolic it has to be larger in size than ε₂ in both, and no such range is 0.05 eV wide. Within that stretch it comes nearest at 5.76 eV, where ε is −0.63 + 8.4i across c and 0.61 + 8.3i along c."]}, "run_times": {"this_property": ["r²SCAN single point with independent-particle optics (12 atoms, 324 k-points, 162-point k-mesh for the optics, 214 bands, k·p interpolation between the k-points): 4.5 min on 4 vCPUs (Intel Xeon)."]}}